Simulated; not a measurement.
{"formula": "K2Ca(SO4)2·H2O", "space_group": "P2_1/m", "property": "large polarons", "method": {"name": "r²SCAN, by Fröhlich's model and Feynman's solution of it, from the band masses, the Born charges and the vibrations at Γ", "program": "dft", "known_error": "In our tests on six simple semiconductors and halides, the electrons' coupling lay within 20% of the value that follows from measurements in five (listed by Devreese, arXiv:cond-mat/0004497) and was half of it in CuCl (whose measured phonon we took from memory), and holes, edges of d or f bands and compounds of Pb, Bi or Po weren't tested."}, "notes": ["Masses are in electron masses, at the polar phonons' energy from each band edge, and α is the Fröhlich coupling. The model leaves out short-range forces, which can trap a carrier whatever its α.", "The remaining notes are on the crystal's structure and ground state.", "The gap in r²SCAN is typically 20 to 30% too narrow, by our tests."], "caution": "Some of these results are doubtful; see the notes after them.", "structure": {"cell": {"a": 6.23, "b": 7.119, "c": 9.741, "beta": 103.94}, "sites": [["K", "4f", 0.1954, 0.0078, 0.3359], ["Ca", "2e", 0.3333, 0.25, 0.9673], ["H", "4f", 0.4038, 0.6397, 0.7518], ["S", "2e", 0.2665, 0.25, 0.6381], ["S", "2e", 0.8393, 0.25, 0.9886], ["O", "2e", 0.0182, 0.25, 0.1183], ["O", "2e", 0.0525, 0.25, 0.5314], ["O", "2e", 0.4499, 0.25, 0.5657], ["O", "2e", 0.5009, 0.25, 0.2231], ["O", "2e", 0.9427, 0.25, 0.8664], ["O", "4f", 0.2804, 0.0828, 0.7317], ["O", "4f", 0.3063, 0.5832, 0.0199]], "relaxed_in": "r²SCAN", "starting_structure": "a measured one from the Crystallography Open Database"}, "values": {"electron_frohlich_coupling": 3.7, "electron_polaron_binding_meV": 180, "electron_polaron_mass_m_e": 1.3, "hole_frohlich_coupling": 19.6, "hole_polaron_binding_meV": null, "hole_polaron_mass_m_e": null, "mean_longitudinal_polar_phonon_meV": 46}, "ground_state": {"method": "r²SCAN", "program": "dft", "energy_above_hull_meV_per_atom": 0, "magnetic_order": "none"}, "notes_on_the_results": {"notes": ["ε∞ is 2.34 and ε₀ is 6.30, and 1/ε∞ − 1/ε₀, as a mean over directions, is 0.269. The longitudinal polar modes that screen most lie between 18 and 147 meV. One mean stands for them only roughly.", "Electrons, at Γ: the conductivity mass is 0.55, and α uses ⟨√m⟩² = 0.55. Summed over the polar modes, α is 3.70, and with a mean phonon of 46 meV the length √(ħ/2mω) is 12.2 Å. The polaron is bound by 180 meV, and its mass is 1.3.", "Holes, at Γ: the conductivity mass is 13, and α uses ⟨√m⟩² = 15. Summed over the polar modes, α is 19.56, and with a mean phonon of 46 meV the length √(ħ/2mω) is 2.3 Å. The polaron is bound by 2000 meV, and its mass is 57000. With the band's anisotropy, the coupling is taken to add to the polaron's mass as α = 22.17 would in a round band. By direction and band, the masses run from about 8.9 to 42 or more, so one mass stands for them only roughly. The polaron's binding and mass count as no value, since so strongly coupled a carrier may well trap itself and hop, which a large polaron's model doesn't describe."]}, "run_times": {"this_property": ["r²SCAN DFPT Γ-point phonons, permittivity and Born charges with their ground state (32 atoms, 24 k-points, further k-points of its own for the field's response): 45 s on 16 vCPUs (AMD EPYC).", "r²SCAN single point with band energies (32 atoms, 24 k-points, bands at 105 k-points): 51 s on 16 vCPUs (Intel Xeon).", "Together these used 26 vCPU-minutes."]}}